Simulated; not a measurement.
{"formula": "WMo3B4", "space_group": "Amm2", "property": "electric field gradients and quadrupole couplings", "method": {"name": "r²SCAN", "program": "dft", "known_error": "In our tests on 74 crystals, 83 quadrupole couplings of various elements lay typically 10% from the measured ones, and within 25% four times in five, though small ones can be far off."}, "notes": ["The gradients are for atoms at rest. Vzz is the tensor's principal value of largest size. A coupling is the size of eQVzz/h, for the isotope's tabulated quadrupole moment Q (Stone, IAEA, INDC(NDS)-0833, 2021). A site's number counts its element's sites in the structure's order.", "Spin–orbit coupling is left out, which can move the gradients at and beside W. In our tests it moved some heavy elements' by next to nothing, and Bi's in Bi₂Se₃ by over half.", "We haven't compared a gradient at W with measurement, so the known error doesn't cover it."], "caution": "Some of these results are doubtful; see the notes after them.", "structure": {"cell": {"a": 6.174, "b": 3.15, "c": 8.483}, "sites": [["W", "2a", 0, 0, 0], ["Mo", "2b", 0.5, 0, 0.0002], ["Mo", "4c", 0.2498, 0, 0.7113], ["B", "2a", 0, 0, 0.2952], ["B", "2b", 0.5, 0, 0.2966], ["B", "4c", 0.2498, 0, 0.4163]], "relaxed_in": "r²SCAN", "starting_structure": "a calculated one, made by putting other elements into a structure from the Materials Project or the Crystallography Open Database and relaxing it with the learned potential PET-OMat"}, "values": {"sites": {"W": {"Vzz_1e21_V_per_m2": 3.92, "asymmetry": 0.49}, "Mo1": {"Vzz_1e21_V_per_m2": 1.67, "asymmetry": 0.33, "isotope": "95Mo", "quadrupole_coupling_size_MHz": 0.886, "highest_NQR_line_MHz": 0.26}, "Mo2": {"Vzz_1e21_V_per_m2": 1.69, "asymmetry": 0.52, "isotope": "95Mo", "quadrupole_coupling_size_MHz": 0.898, "highest_NQR_line_MHz": 0.257}, "B1": {"Vzz_1e21_V_per_m2": -0.23, "asymmetry": 0.36, "Vzz_axis": "along b", "isotope": "11B", "quadrupole_coupling_size_MHz": 0.226, "highest_NQR_line_MHz": 0.116}, "B2": {"Vzz_1e21_V_per_m2": -0.19, "asymmetry": 0.03, "Vzz_axis": "along b", "isotope": "11B", "quadrupole_coupling_size_MHz": 0.184, "highest_NQR_line_MHz": 0.092}, "B3": {"Vzz_1e21_V_per_m2": -0.21, "asymmetry": 0.74, "Vzz_axis": "along b", "isotope": "11B", "quadrupole_coupling_size_MHz": 0.203, "highest_NQR_line_MHz": 0.11}}}, "ground_state": {"method": "r²SCAN", "program": "dft", "energy_above_hull_meV_per_atom": 12, "magnetic_order": "none"}, "notes_on_the_results": {"notes": ["By Löwdin's projections, B1's p orbital along the axis of Vzz holds 0.91 electrons, and the two across it 0.86 each on average; B2's p orbital along the axis of Vzz holds 0.89 electrons, and the two across it 0.85 each on average; B3's p orbital along the axis of Vzz holds 0.91 electrons, and the two across it 0.86 each on average. These counts move charge from anions to cations, so they compare only between sites with like neighbours, and to about 0.03 electron. In our tests an imbalance of under 0.2 electron followed the gradient poorly.", "At W, Mo1 and Mo2, a coarser mesh of k-points may change the gradient by up to a quarter, or by 0.04 × 10²¹ V/m² where it is small.", "The remaining notes are on the crystal's structure and ground state.", "The crystal lies 12 meV per atom above another structure of this formula, one from OQMD in space group Imm2."]}, "run_times": {"this_property": ["r²SCAN single point with electric field gradients, 2 runs (8 atoms): 12 s (2,240 k-points) and 23 s (4,800 k-points) on 16 vCPUs (AMD EPYC).", "r²SCAN single point (8 atoms, 1,024 k-points): 31 s on 4 vCPUs (AMD EPYC).", "Together these used 11 vCPU-minutes."]}}